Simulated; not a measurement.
{"formula": "Fe5Si", "space_group": "P-3m1", "property": "magnetic ground state among collinear orders", "method": {"name": "r²SCAN", "program": "dft", "known_error": "On metals of V to Ni other than oxides and halides in our tests, it told rightly whether a magnet has a net moment or is an antiferromagnet in 82 of 96, made strong magnets' net moments 14% too large on average, and gave moments to 13 of 22 that have no magnetic order. Its competing phases and elements may have used one too. Put on one zero, their energies agreed within 0.13 meV per atom in nine of ten, but about one magnetic run in fifty ended in another state."}, "notes": ["The moments are spins alone, and a site's is that within a sphere whose radius is about 0.4 of its atom's shortest bond.", "A label such as Fe1 counts that element's sites, in the structure's order.", "Moments that are too large can reverse the polarisation's sign, as they do in iron.", "r²SCAN puts the magnetic metals Cr, Fe and Co too low in energy beside many of their compounds, so one that has been made can seem unstable, most of all where that element is among its competing phases.", "In our tests r²SCAN made most magnetic metals' net moments too large, a few by over half. A weak moment can be several times too large, and even a large one may not be real."], "caution": "Some of these results are doubtful; see the notes after them.", "structure": {"cell": {"a": 4.006, "c": 4.949}, "sites": [["Fe", "1a", 0, 0, 0], ["Fe", "2d", "1/3", "2/3", 0.1762], ["Fe", "2d", "1/3", "2/3", 0.6751], ["Si", "1b", 0, 0, 0.5]], "relaxed_in": "r²SCAN", "starting_structure": "a calculated one from the Alexandria database"}, "values": {"magnetic_order": "ferromagnetic", "kind_of_order_is_decided_in_this_method": true, "net_moment_μB_per_formula_unit": 12.48, "magnetisation_T": 2.12, "site_moments_μB": {"Fe1": 2.73, "Fe2": 2.7, "Fe3": 2.47, "Si": -0.1}, "spin_polarisation_at_fermi_level_percent": -48, "list_of_orders": [{"order": "parallel spins", "energy_meV_per_magnetic_atom": 0}, {"order": "spins opposed in none of the Fe2–Fe3 pairs at 2.43 Å, none of the Fe1–Fe2 pairs at 2.47 Å and half of the Fe2–Fe3 pairs at 2.47 Å", "energy_meV_per_magnetic_atom": 63}, {"order": "spins opposed in 1/3 of the Fe2–Fe3 pairs at 2.43 Å, 1/3 of the Fe1–Fe2 pairs at 2.47 Å and none of the Fe2–Fe3 pairs at 2.47 Å", "energy_meV_per_magnetic_atom": 139}, {"order": "spins opposed in all of the Fe2–Fe3 pairs at 2.43 Å, none of the Fe1–Fe2 pairs at 2.47 Å and half of the Fe2–Fe3 pairs at 2.47 Å", "energy_meV_per_magnetic_atom": 290}]}, "ground_state": {"method": "r²SCAN", "program": "dft", "energy_above_hull_meV_per_atom": 1}, "notes_on_the_results": {"notes": ["By their coarse meshes of k-points, the list's energies can be several meV off.", "The polarisation is averaged over about 0.1 eV, and is negative since it favours the minority spin.", "This is the lowest state found from 21 collinear starts. The list's distances and energies, per Fe, are from rougher runs with fewer k-points, on the structure relaxed from parallel spins. With the two compared states relaxed and with the full k-points, the best other state lies 52 meV per Fe higher. The list leaves out further states, from +157 up."]}}